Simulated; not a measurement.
{"formula": "MgPt2Cu", "space_group": "Cmmm", "property": "relaxed structure and formation energy", "method": {"name": "r²SCAN", "program": "our DFT code", "known_error": "On alloys and other crystals with few anions or none in our tests, it missed measured formation enthalpies by 0.05 eV per atom and volumes by 1.5% on average. Its competing phases and elements may have used any of our builds. Put on one zero, their energies agreed within 0.13 meV per atom in nine of ten, but about one magnetic run in fifty ended in another state."}, "notes": ["A learned potential took the relaxation's first steps, and DFT finished it. No distortion of lower symmetry was looked for, except any that an order of spins or orbitals brings, so the crystal may be unstable against one.", "The values with spin–orbit coupling rest on a further run, with no atom moved. All the others leave it out. In our tests on six compounds, our DFT code and VASP differed by 0.01 eV per atom on average in the coupling's effect on the formation energy.", "The hull is built from a list of measured and predicted phases of these elements, in the same method. Most of those were relaxed by a learned potential and then loosely by DFT, which in a few left the potential's cell as it was.", "In our tests the cohesive energies of 22 transition metals missed by 0.4 eV per atom on average, and a compound carries its elements' errors in proportion.", "The states at the Fermi level are averaged over about 0.1 eV.", "The formation energy is relative to hcp Mg, fcc Pt and fcc Cu."], "caution": "Some of these results are doubtful; see the notes after them.", "values": {"formation_energy_eV_per_atom": -0.544, "energy_above_hull_meV_per_atom": 33, "cohesive_energy_eV_per_atom": 4.79, "band_gap_eV": 0.0, "states_at_fermi_level_per_eV_per_atom": 0.34, "unenhanced_sommerfeld_coefficient_mJ_per_K2_per_mol_of_atoms": 0.81, "density_g_per_cm3": 13.85, "volume_Å3_per_atom": 14.33, "magnetic_order": "none", "formation_energy_with_spin_orbit_eV_per_atom": -0.513, "band_gap_with_spin_orbit_eV": 0.0, "states_at_fermi_level_with_spin_orbit_per_eV_per_atom": 0.36, "dimensions_of_bonding": 3, "is_polar": false, "nearest_neighbours_Å": {"Mg–Pt": 2.68, "Pt–Cu": 2.68}, "neighbours": {"Mg": "8 Pt at 2.68 Å, 2 Cu at 2.83 Å and 2 Mg at 2.88 Å [cuboctahedron]", "Pt": "4 Mg at 2.68 Å, 4 Cu at 2.68 Å and 4 Pt (2 at 2.83 and 2 at 2.88 Å) [cuboctahedron]", "Cu": "8 Pt at 2.68 Å, 2 Mg at 2.83 Å and 2 Cu at 2.88 Å [cuboctahedron]"}, "lowest_mixture_of_other_formulas": [{"formula": "Mg2Pt3Cu", "space_group": "Cmmm", "share_of_atoms": 0.5, "formation_energy_eV_per_atom": -0.694, "structure_is_by_analogy": true}, {"formula": "Mg2Pt5Cu", "space_group": "I4/mmm", "share_of_atoms": 0.333, "formation_energy_eV_per_atom": -0.605, "structure_is_by_analogy": true}, {"formula": "PtCu3", "space_group": "Pm-3m", "share_of_atoms": 0.167, "formation_energy_eV_per_atom": -0.158, "structure_is_from": "the Materials Project"}], "energy_above_that_mixture_meV_per_atom": 31}, "structure": {"cell": {"a": 5.669, "b": 7.015, "c": 2.883}, "sites": [["Mg", "2a", 0, 0, 0], ["Pt", "4f", 0.25, 0.25, 0.5], ["Cu", "2b", 0.5, 0, 0]], "relaxed_in": "r²SCAN", "before_relaxation": {"source": "a calculated one from the Alexandria database", "space_group": "Cmmm", "cell": {"a": 5.735, "b": 7.099, "c": 2.904}, "sites": [["Mg", "2a", 0, 0, 0], ["Pt", "4f", 0.25, 0.25, 0.5], ["Cu", "2b", 0.5, 0, 0]]}}, "notes_on_the_results": {"notes": ["The crystal lies 33 meV per atom above another structure of this formula, one from OQMD in space group P4/mmm. That structure has a formation energy of −0.576 eV per atom and 14.3 Å³ per atom, and is listed with 4 atoms in its primitive cell. On its own mesh of k-points, that structure's gap is zero in r²SCAN.", "No lower state came from starting with parallel or opposed spins."]}, "run_times": {"relaxation_and_ground_state": ["The learned potential PET-MAD, first guess at the structure, which DFT may not use (4 atoms): 11 s on 4 vCPUs (Intel Xeon).", "Our DFT code, r²SCAN single point, 10 runs: from 6 s (4 atoms, 576 k-points, spin-polarised, light settings) to 31 s (8 atoms, 288 k-points, spin-polarised, light settings) on 4 vCPUs, summing to 2.6 min.", "Our DFT code, r²SCAN relaxation (4 atoms, 686 k-points, 6 steps): 12 s on 4 vCPUs (AMD EPYC).", "Our DFT code, r²SCAN relaxation (4 atoms, 3,800 k-points, 6 steps): 18 s on 16 vCPUs (AMD EPYC).", "Our DFT code, r²SCAN single point with band energies (4 atoms, 792 k-points, bands at 553 k-points): 10 s on 4 vCPUs (AMD EPYC).", "Our DFT code, r²SCAN single point with density of states (4 atoms, 2,662 k-points): 31 s on 4 vCPUs (Intel Xeon).", "Our DFT code, r²SCAN+SOC single point with density of states (4 atoms, 2,662 k-points): 23 s on 16 vCPUs (Intel Xeon).", "Together these used 26 vCPU-minutes."]}}